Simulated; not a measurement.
{"formula": "K3AgNp2O9", "space_group": "P-3m1", "property": "magnetic ground state among collinear orders", "method": {"name": "r²SCAN", "program": "dft", "known_error": "On compounds of Ce, Yb and the actinides in our tests, it told rightly whether a magnet has a net moment or is an antiferromagnet in 29 of 41, and gave moments to 30 of 43 that have no magnetic order."}, "notes": ["The values leave out spin–orbit coupling.", "The ground state's two gaps alone don't show whether spin–orbit coupling has inverted the bands.", "Where empty 5f levels set the gap, that in r²SCAN can be far narrower than a hybrid functional's, and we haven't tested it against measurement.", "With spin–orbit coupling a gap in r²SCAN is usually too narrow, unless the bands are inverted, so it needn't be nearer the real one than the gap without."], "values": {"magnetic_order": "none", "kind_of_order_is_decided_in_this_method": true, "net_moment_μB_per_formula_unit": 0.0}, "structure": {"cell": {"a": 6.018, "c": 7.454}, "sites": [["K", "1a", 0, 0, 0], ["K", "2d", "1/3", "2/3", 0.3526], ["Ag", "1b", 0, 0, 0.5], ["Np", "2d", "1/3", "2/3", 0.8367], ["O", "3e", 0.5, 0, 0], ["O", "6i", 0.1805, 0.8195, 0.6898]], "relaxed_in": "r²SCAN", "starting_structure": "a calculated one from the Alexandria database"}, "ground_state": {"method": "r²SCAN", "program": "dft", "energy_above_hull_meV_per_atom": 83}, "notes_on_the_results": {"notes": ["No lower state came from starting with parallel or opposed spins."]}}